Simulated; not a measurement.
{"formula": "AgOs2F12", "space_group": "P-1", "property": "band gap", "method": {"name": "HSE06, without phonons or spin–orbit coupling", "program": "dft", "known_error": "In our one test on a magnet of a 4d or 5d metal HSE06's gap was about 2 eV wider than the measured one, and in 44 magnetic insulators of 3d metals it missed by 0.7 eV on average."}, "notes": ["The least direct gap is taken within one spin.", "HSE06's band edges were sought on its k-mesh, at points where the ground state's bands lie at or near their edges, and where its own levels pointed to a narrower gap. So a place that symmetry doesn't fix is usually taken from those bands, and is only rough.", "HSE06 with spin–orbit coupling isn't set up here for magnets.", "Spin–orbit coupling, which is left out, may change this gap.", "Coordinates of k are in the reciprocal axes of the conventional cell.", "The remaining notes are on the crystal's structure and ground state.", "Without a U, r²SCAN+rVV10 can turn an insulating oxide or halide with moments into a metal.", "The magnetic orders were compared without spin–orbit coupling, which is strong on Os, and can change which is lowest.", "r²SCAN+rVV10 can give a metal moments that are too large, or that the real one lacks, and can choose the wrong order."], "caution": "The crystal's structure or ground state is in some doubt; see the notes after the results.", "values": {"band_gap_eV": 0.56, "gap_type": "indirect", "valence_top_at": "zone-boundary point k = (0.5, 0, −0.5)", "conduction_bottom_at": "zone-boundary point k = (0.5, 0.5, 0.5)", "least_direct_gap_eV": 0.66, "least_direct_gap_at": "near k = (0.31, 0.56, 0.49)", "band_gap_with_spin_orbit_eV": null}, "structure": {"cell": {"a": 4.98, "b": 5.443, "c": 8.67, "alpha": 75.9, "beta": 89.96, "gamma": 65.58}, "sites": [["Ag", "1a", 0, 0, 0], ["Os", "2i", 0.2499, 0.5209, 0.7335], ["F", "2i", 0.1542, 0.2598, 0.2816], ["F", "2i", 0.1961, 0.2878, 0.6267], ["F", "2i", 0.2283, 0.2862, 0.9333], ["F", "2i", 0.2909, 0.7506, 0.5497], ["F", "2i", 0.3173, 0.7422, 0.8556], ["F", "2i", 0.3358, 0.7028, 0.2359]], "relaxed_in": "r²SCAN+rVV10", "starting_structure": "a guess, made by putting other elements into another crystal's structure, and relaxing or resizing it with learned potentials"}, "ground_state": {"method": "r²SCAN+rVV10", "program": "dft", "energy_above_hull_meV_per_atom": 0, "band_gap_eV": 0.0, "band_gap_with_spin_orbit_eV": 0.0, "magnetic_order": "ferrimagnetic", "kind_of_order_is_decided_in_this_method": false}, "notes_on_the_results": {"notes": ["Both edges belong to the majority spin.", "The structure was relaxed as a metal's, since r²SCAN+rVV10 leaves it no gap.", "The remaining notes are on the crystal's structure and ground state.", "The magnetic order is undecided, since the lowest states are too close to rank with confidence.", "The gap depends on the order: in r²SCAN+rVV10 and on the same k-points, another state, with opposed spins and no net moment, has a gap of 0.20 eV.", "The ground state's Fermi level lies about 0.2 eV below a gap of about 1.4 eV, with 1 hole between them for every 15 atoms."]}, "run_times": {"this_property": ["HSE06 single point with band energies, 3 runs (15 atoms, 80 k-points, spin-polarised): from 81 s (bands at 8 k-points) to 97 s (bands at 14 k-points) on 16 vCPUs (AMD EPYC), summing to 4.5 min.", "PBEsol+U single point, 6 runs (15 atoms, 18 k-points, spin-polarised): 9 to 14 s each on 4 vCPUs, summing to 66 s.", "PBEsol+U search for the lowest filling of the orbitals (15 atoms, 18 k-points, spin-polarised, light settings): 52 s on 4 vCPUs (Intel Xeon).", "Together these used 79 vCPU-minutes."]}}